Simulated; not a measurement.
{"formula": "Cu6SnWSe8", "space_group": "F-43m", "property": "shifts of the vibrations at Γ with pressure", "method": {"name": "harmonic modes at Γ, from force constants by perturbation theory in r²SCAN, in cells with 1% less and more volume, with the shape and atoms relaxed", "program": "The DFT code, with our own scripts for the modes and their slopes", "known_error": "In our tests on 14 insulators without moments, half of 62 measured slopes, all under 10 cm⁻¹ per GPa, were met within 0.4, and nine in ten within 1.1."}, "notes": ["A Grüneisen parameter is −d ln ν/d ln V, and a slope is that times the frequency over the bulk modulus, both at zero pressure and 0 K.", "Under 50 cm⁻¹ neither a Grüneisen parameter nor a slope counts as a value, since a small error in the forces can change them much.", "In our tests, two codes' Grüneisen parameters differed by up to 0.15 for lines above 170 cm⁻¹, and mostly by up to 0.4 for those from 90 to 150, and none under 90 was compared. For a line near 90 cm⁻¹ that pressure softens fast, they were −5.9 and −4.4.", "Polar modes are taken at their transverse frequencies.", "The values leave out spin–orbit coupling.", "The remaining notes are on the crystal's structure and ground state.", "r²SCAN puts Cu's and Ag's filled d levels too high, so such a compound's gap is typically 0.6 to 1.1 eV too narrow, and can close."], "caution": "The crystal's structure or ground state is in some doubt; see the notes after the results.", "structure": {"cell": {"a": 11.293}, "sites": [["Cu", "24f", 0.2468, 0, 0], ["Sn", "4c", 0.25, 0.25, 0.25], ["W", "4a", 0, 0, 0], ["Se", "16e", 0.3816, 0.3816, 0.3816], ["Se", "16e", 0.8775, 0.8775, 0.8775]], "relaxed_in": "r²SCAN", "starting_structure": "a calculated one from the Open Quantum Materials Database"}, "values": {"highest_mode_slope_cm-1_per_GPa": 0.6, "highest_mode_gruneisen_parameter": 0.11, "least_gruneisen_parameter_of_modes_from_50_cm-1": -1.0, "modes": [{"frequency_cm-1": 45, "symmetry": "T1", "allowed_in": "neither Raman nor infrared", "gruneisen_parameter": null, "slope_cm-1_per_GPa": null, "kinetic_energy_and_motion": "Cu 55%, Se 45%"}, {"frequency_cm-1": 58, "symmetry": "T2", "allowed_in": "Raman and infrared", "gruneisen_parameter": -1.0, "slope_cm-1_per_GPa": -1.1, "kinetic_energy_and_motion": "Se 40%, Sn 34%, Cu 16%"}, {"frequency_cm-1": 70, "symmetry": "T1", "allowed_in": "neither Raman nor infrared", "gruneisen_parameter": -0.7, "slope_cm-1_per_GPa": -0.9, "kinetic_energy_and_motion": "Cu 62%, Se 38%"}, {"frequency_cm-1": 85, "symmetry": "E", "allowed_in": "Raman", "gruneisen_parameter": 0.7, "slope_cm-1_per_GPa": 1.1, "kinetic_energy_and_motion": "Se 55%, Cu 45%"}, {"frequency_cm-1": 107, "symmetry": "T2", "allowed_in": "Raman and infrared", "gruneisen_parameter": 0.6, "slope_cm-1_per_GPa": 1.3, "kinetic_energy_and_motion": "Se 41%, Cu 39%, W 16%"}, {"frequency_cm-1": 136, "symmetry": "T2", "allowed_in": "Raman and infrared", "gruneisen_parameter": 0.8, "slope_cm-1_per_GPa": 2.1, "kinetic_energy_and_motion": "Cu 58%, W 26%, Se 16%"}, {"frequency_cm-1": 148, "symmetry": "T2", "allowed_in": "Raman and infrared", "gruneisen_parameter": 2.0, "slope_cm-1_per_GPa": 5.6, "kinetic_energy_and_motion": "Cu 87%; stretches Cu–Se"}, {"frequency_cm-1": 161, "symmetry": "A1", "allowed_in": "Raman", "gruneisen_parameter": 1.7, "slope_cm-1_per_GPa": 5.1, "kinetic_energy_and_motion": "Cu 93%"}, {"frequency_cm-1": 178, "symmetry": "E", "allowed_in": "Raman", "gruneisen_parameter": 1.24, "slope_cm-1_per_GPa": 4.2, "kinetic_energy_and_motion": "Se 100%"}, {"frequency_cm-1": 184, "symmetry": "T1", "allowed_in": "neither Raman nor infrared", "gruneisen_parameter": 2.52, "slope_cm-1_per_GPa": 8.7, "kinetic_energy_and_motion": "Se 64%, Cu 36%; stretches Cu–Se"}, {"frequency_cm-1": 186, "symmetry": "T2", "allowed_in": "Raman and infrared", "gruneisen_parameter": 1.73, "slope_cm-1_per_GPa": 6.1, "kinetic_energy_and_motion": "Se 84%; stretches Cu–Se"}, {"frequency_cm-1": 189, "symmetry": "T1", "allowed_in": "neither Raman nor infrared", "gruneisen_parameter": 1.73, "slope_cm-1_per_GPa": 6.2, "kinetic_energy_and_motion": "Se 53%, Cu 47%; stretches Cu–Se"}, {"frequency_cm-1": 195, "symmetry": "T2", "allowed_in": "Raman and infrared", "gruneisen_parameter": 1.91, "slope_cm-1_per_GPa": 7.0, "kinetic_energy_and_motion": "Cu 52%, Se 47%; stretches Cu–Se"}, {"frequency_cm-1": 195, "symmetry": "E", "allowed_in": "Raman", "gruneisen_parameter": 2.19, "slope_cm-1_per_GPa": 8.1, "kinetic_energy_and_motion": "Cu 55%, Se 45%; stretches Cu–Se"}, {"frequency_cm-1": 199, "symmetry": "A1", "allowed_in": "Raman", "gruneisen_parameter": 1.46, "slope_cm-1_per_GPa": 5.5, "kinetic_energy_and_motion": "Se 98%"}, {"frequency_cm-1": 222, "symmetry": "T2", "allowed_in": "Raman and infrared", "gruneisen_parameter": 1.31, "slope_cm-1_per_GPa": 5.5, "kinetic_energy_and_motion": "Se 54%, Sn 46%"}, {"frequency_cm-1": 261, "symmetry": "A1", "allowed_in": "Raman", "gruneisen_parameter": 0.06, "slope_cm-1_per_GPa": 0.3, "kinetic_energy_and_motion": "Se 95%; stretches W–Se"}, {"frequency_cm-1": 287, "symmetry": "T2", "allowed_in": "Raman and infrared", "gruneisen_parameter": 0.11, "slope_cm-1_per_GPa": 0.6, "kinetic_energy_and_motion": "Se 60%, W 34%; stretches W–Se"}], "bulk_modulus_GPa": 53}, "ground_state": {"method": "r²SCAN", "program": "dft", "energy_above_hull_meV_per_atom": 0, "magnetic_order": "none"}, "notes_on_the_results": {"notes": ["A separate calculation of its harmonic spectrum, by frozen waves, found no imaginary mode at its own wavevectors.", "The remaining notes are on the crystal's structure and ground state.", "The ground state's band edges weren't searched for again with spin–orbit coupling, so its gap with that may be too wide."]}, "run_times": {"this_property": ["r²SCAN relaxation in a fixed cell, 3 runs (16 atoms, 5×5×5 k-mesh): from 12 s (2 steps) to 17 s (4 steps) on 16 vCPUs (AMD EPYC), summing to 44 s.", "r²SCAN DFPT Γ-point phonons with their ground state, 4 runs (16 atoms): from 79 s (5×5×5 k-mesh) to 4.3 min (432 k-points) on 16 vCPUs (AMD EPYC), summing to 12 min.", "Together these used 3.5 vCPU-hours."]}}